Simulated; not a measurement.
{"formula": "CsKLiCl3", "space_group": "Cmcm", "property": "Bader charges", "method": {"name": "r²SCAN+rVV10, with Bader's analysis of the density", "program": "our DFT code", "known_error": "In our tests on over 100 crystals, our DFT code's and VASP's mean charges of an element differed by 0.01 e in the median, and by about 0.3 e at most, in perchlorates, where our DFT code's match a calculation with all the electrons."}, "notes": ["A Bader charge is not an oxidation state: in a salt it's usually smaller, and in an alloy it also counts how the atoms share the space.", "Our own script averages the atoms' charges, and gives any maximum of the density on a bond between two like atoms of a non-metal or metalloid to those atoms.", "The remaining notes are on the crystal's structure and ground state.", "The gap of a halide in r²SCAN+rVV10 is typically 25 to 35% too narrow, by our tests."], "structure": {"cell": {"a": 4.331, "b": 14.518, "c": 11.721}, "sites": [["Cs", "4c", 0, 0.264, 0.25], ["K", "4a", 0, 0, 0], ["Li", "4c", 0, 0.5438, 0.25], ["Cl", "4c", 0, 0.956, 0.25], ["Cl", "8f", 0, 0.3672, 0.5851]], "relaxed_in": "r²SCAN+rVV10", "starting_structure": "a calculated one from the Alexandria database"}, "values": {"mean_charges_e": {"Cs": 0.87, "K": 0.84, "Li": 0.9, "Cl": -0.87}, "mean_basin_volumes_Å3": {"Cs": 39.7, "K": 20.3, "Li": 3.8, "Cl": 38.8}}, "ground_state": {"method": "r²SCAN+rVV10", "program": "our DFT code", "energy_above_hull_meV_per_atom": 36, "magnetic_order": "none"}, "notes_on_the_results": {"notes": ["The basins leave out 2% of the cell, where the density is under 0.001 electrons per bohr³."]}, "run_times": {"this_property": ["Our DFT code, r²SCAN+rVV10 single point with Bader charges (12 atoms, 120 k-points): 30 s on 4 vCPUs (Intel Xeon)."]}}